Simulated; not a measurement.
{"material": "amorphous Ge₇Se₅₅Te₃₈", "nominal_atomic_percent": {"Ge": 7.0, "Se": 55.0, "Te": 38.0}, "how_its_cells_were_made": "A learned potential (a NEP) cooled 6 melts of about 100 atoms (starting temperature 1200 K) at 0.7 K/ps, under 0.3 GPa, and another, PET-MAD, annealed them. VASP, in r²SCAN+rVV10 without spin, then relaxed each glass's atoms and volume at 0 K. The melts were cooled under a load, which was chosen to bring six trial glasses near their measured densities. So fast a quench leaves more disorder than a real glass has, and the composition may really crystallise or unmix.", "cell": "Number 5 of 6. One cell's values scatter about the glass's.", "atoms_in_the_cell": {"Ge": 7, "Se": 55, "Te": 38}, "structure": {"method": "A learned potential's quench, last relaxed in r²SCAN+rVV10 by our DFT code.", "cubic_cell_side_angstrom": 14.824, "positions_angstrom": {"Ge": [[13.81, 11.5, 13.55], [7.63, 7.58, 0.69], [6.47, 11.32, 3.16], [0.69, 14.45, 11.64], [6.46, 10.92, 14.59], [13.89, 11.38, 2.15], [0.34, 8.93, 3.43]], "Se": [[4.57, 5.18, 7.73], [4.97, 8.99, 7.3], [6.66, 3.06, 4.8], [2.37, 13.14, 10.58], [13.23, 8.73, 6.31], [2.53, 2.43, 6.63], [7.73, 6.2, 10.07], [14.1, 5.59, 12.01], [7.54, 12.37, 1.35], [10.65, 9.87, 7.5], [11.59, 11.22, 14.29], [12.01, 12.79, 2.49], [8.55, 6.98, 13.44], [13.27, 9.08, 2.0], [2.31, 8.18, 2.33], [14.31, 9.17, 13.02], [3.73, 10.5, 8.61], [7.15, 5.9, 2.31], [4.05, 11.24, 2.99], [11.41, 3.63, 10.15], [12.87, 5.19, 1.64], [6.68, 12.46, 5.23], [0.35, 11.24, 7.74], [8.5, 1.16, 14.26], [7.2, 0.72, 4.77], [0.57, 7.68, 9.14], [8.2, 10.53, 13.0], [11.92, 0.6, 8.63], [0.48, 12.19, 0.42], [9.15, 9.0, 1.87], [7.7, 9.31, 3.68], [11.55, 4.36, 14.52], [13.55, 12.92, 8.0], [4.86, 2.49, 13.24], [5.59, 8.83, 0.49], [14.77, 6.14, 0.69], [7.69, 9.71, 9.89], [8.65, 1.06, 10.55], [13.66, 12.93, 11.64], [6.0, 12.69, 10.62], [2.58, 2.36, 10.29], [9.77, 13.45, 6.11], [0.52, 11.25, 4.02], [1.25, 0.61, 13.72], [4.39, 11.84, 13.94], [6.05, 3.02, 10.46], [1.79, 8.93, 13.64], [10.11, 3.91, 8.23], [0.24, 7.6, 5.38], [8.94, 2.35, 1.45], [5.1, 14.53, 2.01], [4.39, 9.89, 10.81], [12.89, 1.2, 0.93], [3.69, 9.11, 3.98], [13.44, 3.21, 6.69]], "Te": [[7.46, 9.72, 7.28], [9.84, 2.67, 12.19], [3.14, 7.92, 11.77], [8.06, 6.63, 6.08], [6.01, 4.2, 0.75], [3.85, 5.84, 0.11], [2.93, 3.93, 12.42], [1.37, 0.34, 3.24], [4.98, 0.19, 7.45], [2.01, 4.42, 3.93], [11.51, 6.77, 6.7], [7.15, 13.76, 8.54], [14.72, 10.0, 10.0], [10.5, 13.69, 14.36], [4.37, 14.66, 11.09], [3.75, 1.75, 2.76], [9.05, 4.03, 5.01], [13.43, 6.11, 9.55], [10.42, 14.02, 10.2], [5.4, 6.08, 5.43], [4.6, 14.41, 14.21], [11.81, 6.32, 13.0], [6.99, 4.87, 12.21], [12.49, 4.86, 4.97], [9.33, 0.61, 3.28], [10.31, 1.63, 6.86], [13.03, 14.26, 4.3], [6.96, 4.36, 8.44], [1.21, 0.38, 6.15], [14.0, 2.15, 13.66], [0.71, 4.22, 7.65], [1.78, 4.21, 1.24], [14.31, 2.47, 2.7], [11.92, 12.24, 6.02], [0.13, 1.68, 10.07], [8.45, 13.04, 12.55], [4.17, 13.06, 5.58], [10.23, 10.26, 9.91]]}}, "density": {"method": "The volume that VASP's r²SCAN+rVV10 gave after the learned potential's quench.", "known_error": "It was about 4% under the measured density in 32 chalcogenide glasses and films.", "g_per_cm3": 4.94}, "thermal_conductivity": {"method": "Calculated by the harmonic theory of Allen and Feldman, in r²SCAN+rVV10 without spin, by our plane-wave PAW DFT code. That relaxed the cell's atoms again at its volume, to 0.003 eV/Å, and found its force constants by perturbation theory, at 300 eV and Γ. They were interpolated to 4×4×4 wavevectors. The long-ranged forces of the Born charges are left out in this cell, where the filled and empty levels at that k-point, which may be a defect's, lie within 0.5 eV, and the levels there are smeared by 0.05 eV. A mode's diffusivity sums its couplings to the others by the heat flux, and we gave that sum's delta function a Gaussian's standard deviation of 0.3 meV, which is four spacings of the lower half of the modes. The modes have Bose–Einstein statistics, and the structure is frozen at every temperature. Anharmonicity, the long free paths of sound waves, any electrons' heat and a film's interfaces are left out.", "known_error": "It usually reads low, and it failed its check on changes. For about 35 chalcogenide glasses and films at room temperature, it gave a median of about 0.75 of the measured value, and 0.6 to 1.15 for eight in ten. Most bulk selenides read about 0.7, as did Ge₂Sb₂Te₅, the best-measured film, while one laboratory's films and two Te-rich glasses mostly read high. It followed the changes among bulk Ge–Ga–Se glasses, but among like tellurides it did worse than assuming none. Other temperatures are unchecked, and many such glasses soften or crystallise below 600 K.", "at_300_k_w_per_m_k": 0.135, "along_x_y_and_z_at_300_k_w_per_m_k": [0.111, 0.138, 0.155], "by_temperature_w_per_m_k": {"100 K": 0.127, "150 K": 0.132, "200 K": 0.133, "250 K": 0.134, "300 K": 0.135, "400 K": 0.135, "500 K": 0.135, "600 K": 0.135}}, "run_times": ["r²SCAN+rVV10 relaxation, perturbation theory and Allen–Feldman sums in our DFT code (100 atoms): 2,794 s on 16 vCPUs (AMD EPYC)."]}